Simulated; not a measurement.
{"formula": "BaHgSe2", "space_group": "Pmc2_1", "property": "point defect", "of": {"defect": "Ba vacancy", "site": ["Ba", "2a", 0, 0.3916, 0.3201]}, "method": {"name": "r²SCAN+rVV10 supercell at one k-point, searched from several starting structures in PBEsol, corrected for its size, and set against HSE06's band edges", "program": "VASP 6.6.1, with our DFT code for the band edges and the permittivity, and pydefect 0.10.1 for the correction"}, "notes": ["Charges from +2 to −2 were calculated, in a supercell of 64 atoms whose images lie 11.6 Å apart. There, at one mean-value k-point, away from Γ, VASP relaxed 34 defect structures with PBEsol, and then, with r²SCAN+rVV10, the best at each charge that the defect held. A relaxation stops, often at its first step in the second functional, once it is predicted to gain under 4 meV more in the first or 8 meV in the second, and that gain is counted. One that runs out of steps may have up to 50 meV left. The size correction (after Kumagai and Oba) uses a static permittivity of 13.6 to 16.4 by axis. Of two sites it is on the one that is lowest at a charge of −2, by 0.50 eV in PBEsol. Its other charges were started only there, and on another site its levels may differ.", "At a charge of 0 or above, the vacancy's holes can bond the anions around it in many ways. So further starting structures brought those anions together, or moved one towards the empty site. The most promising new structures, if any, were also relaxed in r²SCAN+rVV10, and count where it finds them clearly lower. A still lower one isn't ruled out.", "Only the nearest neighbours are listed, so longer bonds may be left out.", "The remaining notes are on the crystal's structure and ground state.", "Without spin–orbit coupling, a narrow gap in r²SCAN+rVV10 of a compound of Sb, Te, Hg or Tl can be too wide as well as too narrow."], "values": {"host_band_gap_eV": 1.56, "stable_charges": [2, -2], "transition_levels": [{"charges": "+2/-2", "above_valence_band_eV": 0.47, "below_conduction_band_eV": 1.1}], "formation_energy_with_fermi_level_at_valence_band_top_eV": {"+2": 1.17, "+1": 1.92, "0": 2.29, "-2": 3.04}, "formation_energy_with_fermi_level_in_mid_gap_eV": 1.48, "growth_for_these_energies": {"favours_the_defect": "most", "chemical_potentials_from_elements_at_0_K_eV": {"Ba": -4.83}, "in_equilibrium_with": ["solid HgSe from the Materials Project", "solid Ba₂HgSe₅ (structure by analogy)"]}, "opposite_growth": {"chemical_potentials_from_elements_at_0_K_eV": {"Ba": -4.2}, "in_equilibrium_with": ["elemental Hg", "solid Ba₂HgSe₃ (structure by analogy)"], "adds_to_formation_energy_eV": 0.63}, "capture_of_a_carrier": {"charge_before": 2, "captures": "electron", "zero_phonon_line_eV": 0.81, "relaxation_energy_eV": 0.9, "mean_phonon_energy_meV": 7, "huang_rhys_factor": 127.0, "classical_barrier_to_nonradiative_capture_eV": 0.0, "emission_peak_if_radiative_eV": null, "emission_width_at_300_K_eV": null}}, "structure": {"cell": {"a": 4.374, "b": 14.906, "c": 7.608}, "sites": [["Ba", "2a", 0, 0.1012, 0], ["Ba", "2a", 0, 0.3916, 0.3201], ["Hg", "2b", 0.5, 0.1433, 0.5066], ["Hg", "2b", 0.5, 0.3515, 0.8395], ["Se", "2a", 0, 0.2263, 0.621], ["Se", "2b", 0.5, 0.0164, 0.2755], ["Se", "2b", 0.5, 0.2603, 0.1116], ["Se", "2b", 0.5, 0.4701, 0.6113]], "relaxed_in": "r²SCAN+rVV10", "starting_structure": "a measured one from the Crystallography Open Database"}, "ground_state": {"method": "r²SCAN+rVV10", "program": "our DFT code", "energy_above_hull_meV_per_atom": 0, "magnetic_order": "none"}, "notes_on_the_results": {"notes": ["Aligned by the mean electrostatic potential, HSE06's valence-band top lies 0.25 eV below r²SCAN+rVV10's, and its conduction-band bottom 0.16 eV above r²SCAN+rVV10's, whose gap is 1.15 eV with the supercell's settings. These values leave out spin–orbit coupling, which narrows the ground state's gap by 0.08 eV. Unless it is said below, a deep level stays put while those edges move, so its depth changes by that edge's shift.", "The level (+2/−2) takes more than one electron at once (negative U), and there the charge +1 lies 0.29 eV higher, 0 lies 0.18 eV higher and −1 lies 0.21 eV higher with its hole self-trapped (and its self-interaction taken out).", "At a charge of −2, its 7 nearest Se (at first 3.33 to 3.40 Å away) move about 0.05 Å outwards. At a charge of +2, one Se atom nearby moves 2.9 Å, into the empty site, and then has 2 Se at 2.41 Å.", "At a charge of 0 it or the atoms near it can rearrange, but the best such structure that was found misses being stable by 0.18 eV where it comes nearest: one Se atom nearby moves 2.8 Å, and then has 1 Se at 2.36 Å and 1 Hg at 2.84 Å.", "At a charge of +2 the defect can capture an electron from the conduction-band bottom, which frees 0.81 eV. The atoms then move, by 15.7 amu^½ Å in mass-weighted distance, and give 0.90 eV to phonons, which is more than that, so it gives off no light. Of that relaxation, 0.11 eV is the correction for the cell's size, mostly for the ions' polarisation beyond it. The motion and its forces are only those within the cell. By the forces that set off that motion, the phonons' mean energy is 7 meV, and so the Huang–Rhys factor is 127. The two states' parabolas cross 0.00 eV up, which is the classical barrier to capture without light. Any error in HSE06's gap passes into these energies. This capture is at the level (+2/+1), 0.76 eV above the valence-band top and 0.81 eV below the conduction-band bottom. That isn't among the levels above, since the state at a charge of +1 misses being stable by 0.29 eV where it comes nearest. In that state, with one unpaired electron and 50% of the atoms' spin on one Se, one Se atom nearby moves 2.8 Å towards the site, and then has 1 Se at 2.33 Å. Stiff modes rule the phonons' mean energy, so the Huang–Rhys factor is a lower bound. In our tests in GaN, this method's emission peaks were 0.15 to 0.9 eV too low.", "With the Fermi level at the valence-band top, the formation energy is 2.78 eV at a charge of −1. By these runs that charge is never stable.", "With the Fermi level less than 0.04 eV below the conduction-band bottom its energy is below zero, so it would form until it had pushed the Fermi level back."], "on_the_method": {"known_error": "This sort of defect wasn't checked systematically, but donors' levels deeper than 0.1 eV were 0.4 eV from measured ones on average, and anion vacancies' 0.6 eV; formation energies were 0.5 eV off for Schottky and Frenkel pairs, nearly all in halides, and a like calculation of neutral oxygen vacancies was 0.8 eV off."}}, "run_times": {"this_property": ["Our DFT code, r²SCAN single point, 2 runs (16 atoms): 19 s (24 k-points) and 53 s (80 k-points) on 4 vCPUs (AMD EPYC).", "Our DFT code, r²SCAN single point with band energies (16 atoms, 24 k-points, bands at 44 k-points): 22 s on 16 vCPUs (Intel Xeon).", "Our DFT code, r²SCAN single point with band energies, 2 runs (16 atoms, 24 k-points): 22 s (bands at 7 k-points) and 26 s (bands at 8 k-points) on 4 vCPUs (AMD EPYC).", "Our DFT code, HSE06 single point with band energies (16 atoms, 30 k-points, bands at 2 k-points): 3.6 min on 32 vCPUs (Intel Xeon).", "Our DFT code, r²SCAN single point with band energies (16 atoms, 40 k-points, bands at 4 k-points): 28 s on 4 vCPUs (AMD EPYC).", "Our DFT code, r²SCAN DFPT Γ-point phonons, permittivity and Born charges with their ground state (16 atoms, 60 k-points, 180-point k-mesh for the density and further k-points of its own for the field's response): 4.5 min on 16 vCPUs (AMD EPYC).", "pydefect, finite-size charge corrections, 37 runs: 2 to 6 s each on 4 vCPUs (AMD EPYC), summing to 94 s.", "Its runs, timed or not, include those on the perfect crystal, and any on an element, but not those behind its hull of competing phases."]}}